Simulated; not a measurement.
{"formula": "VCu3Zn2", "space_group": "P4/mmm", "property": "orbital make-up of the electronic states", "method": {"name": "r²SCAN, with Löwdin's projections of the states", "program": "our DFT code", "known_error": "In our tests on 61 crystals, our DFT code and VASP agreed within 0.05 eV on a centre and 1 point on a share nine times in ten, but another choice of orbitals often changes a share by 10 to 60% of itself, and typically moves a centre by 0.1 eV, or by 0.3 for an early metal's d and 0.7 for a metal's p."}, "notes": ["Our DFT code projects the states on free atoms' orbitals, made orthogonal by Löwdin's method, and our own script averages over energy, so counts and shares are approximate.", "A shell's centre is the mean energy of the middle 80% of its filled states, over all its element's atoms, and its marks are the means around their 10% and 90% points. Its count includes its share of the bonds, so a formally empty shell has one too.", "In our tests against measurement (in arXiv:1505.05245 and arXiv:2007.11150), r²SCAN put the d states of Zn and Cd 1.6 to 3.2 eV too high.", "Energies are from the Fermi level, and states are counted down to −12 eV, or −17 for V 3d and Zn 3d. A shell may have gaps between its marks, so its centre is a mean and needn't be a level. Weight in a distant band can pull a mark far out, and the centre too.", "Densities of states are of both spins, and are converged to about 5%, except beside narrow peaks and in dips. Those at the Fermi level are averaged over about 0.1 eV, so beside a steep edge they take in its tail."], "caution": "Some of these results are doubtful; see the notes after them.", "values": {"filled_shells": {"V 3d": {"electrons_per_atom": 4.0, "centre_eV": -1.46, "lower_mark_eV": -3.9, "upper_mark_eV": -0.3}, "Cu 3d": {"electrons_per_atom": 9.8, "centre_eV": -3.32, "lower_mark_eV": -4.4, "upper_mark_eV": -2.3}, "Zn 3d": {"electrons_per_atom": 10.0, "centre_eV": -7.8, "lower_mark_eV": -8.3, "upper_mark_eV": -7.1}}, "states_at_the_fermi_level_per_eV_per_atom": 0.44, "mean_states_per_eV_per_atom_in_ranges_from_the_fermi_level": {"−1.5 to 0 eV": 0.61, "−0.3 to 0 eV": 0.58, "0 to 0.3 eV": 0.36, "0 to 1.5 eV": 0.33}, "shares_at_the_fermi_level_percent": {"V 3d": 45, "Cu 3d": 14, "Zn 3d": 1, "the rest": 41}, "states_at_the_fermi_level_per_eV_per_atom_of_its_element": {"V 3d": 1.18, "Cu 3d": 0.12, "Zn 3d": 0.007}}, "structure": {"cell": {"a": 2.608, "c": 11.072}, "sites": [["V", "1a", 0, 0, 0], ["Cu", "1d", 0.5, 0.5, 0.5], ["Cu", "2h", 0.5, 0.5, 0.1731], ["Zn", "2g", 0, 0, 0.3355]], "relaxed_in": "r²SCAN", "starting_structure": "a calculated one from the Alexandria database"}, "ground_state": {"method": "r²SCAN", "program": "our DFT code", "energy_above_hull_meV_per_atom": 43, "magnetic_order": "antiferromagnetic"}, "notes_on_the_results": {"notes": ["Within 1.5 eV of the Fermi level the density of states, per eV and atom and averaged over about 0.1 eV, is highest (0.73) at −0.75 eV. Within 1.5 eV of the Fermi level it is lowest (0.23) at the upper end of that range.", "The rest of the states lies in shells that aren't named, such as most elements' outer s, or in no orbital, as between the atoms. At the Fermi level it is so large that the named shells are a poor description. Most metals' empty p shells aren't projected on, so their neighbours' counts and shares take in part of that weight.", "The remaining notes are on the crystal's structure and ground state.", "Only some starts reach its moments, and DFT often gives such a metal moments that the real one lacks, so this one's may not be real."]}, "run_times": {"this_property": ["Our DFT code, r²SCAN single point with density of states (12 atoms, 400 k-points, 1,944-point k-mesh for the density of states, spin-polarised): 58 s on 16 vCPUs (AMD EPYC)."]}}